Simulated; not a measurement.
{"material": "amorphous Sn₄₆In₂₄Ge₂₂Al₈ oxide", "nominal_atomic_percent": {"Al": 2.82, "Ge": 7.75, "In": 8.45, "O": 64.79, "Sn": 16.2}, "how_its_cells_were_made": "The learned potential PET-MAD-S 1.6 cooled 6 melts of about 100 atoms (starting temperature 3500 to 3900 K) at 76 to 86 K/ps, with its pressure corrected to DFT's, to 45% of their starting temperature, and then to 300 K in a few ps. VASP, in r²SCAN+rVV10 without spin, then relaxed each glass's atoms and volume at 0 K. Springs kept the hot anions from pairing. So fast a quench leaves more disorder than a real glass has, and the composition may really crystallise or unmix.", "cell": "Number 5 of 6. One cell's values scatter about the glass's.", "atoms_in_the_cell": {"Al": 2, "Ge": 8, "In": 8, "O": 63, "Sn": 16}, "structure": {"method": "A learned potential's quench, last relaxed in r²SCAN+rVV10 by our DFT code.", "cubic_cell_side_angstrom": 10.686, "positions_angstrom": {"Al": [[3.03, 9.54, 9.79], [0.09, 8.62, 6.8]], "Ge": [[6.8, 10.38, 2.92], [3.82, 6.7, 4.61], [9.49, 9.62, 4.09], [1.82, 0.38, 3.68], [9.08, 9.09, 9.58], [2.49, 5.8, 1.71], [3.9, 3.31, 6.75], [5.25, 1.93, 0.02]], "In": [[2.72, 3.9, 9.7], [7.73, 3.31, 8.63], [8.97, 0.54, 7.1], [3.53, 8.52, 7.07], [0.63, 3.66, 6.93], [6.79, 8.36, 5.87], [9.38, 2.5, 3.93], [6.18, 7.94, 9.91]], "O": [[3.45, 6.59, 6.34], [10.66, 7.0, 7.43], [4.03, 2.58, 3.88], [6.89, 6.4, 0.58], [8.94, 2.99, 10.24], [4.77, 1.78, 6.44], [5.9, 4.68, 2.67], [9.84, 5.98, 1.53], [3.09, 5.45, 3.6], [1.64, 5.65, 0.08], [7.65, 6.44, 6.2], [8.03, 6.54, 3.56], [1.61, 1.8, 2.65], [2.42, 8.06, 8.95], [9.28, 4.18, 7.21], [5.39, 4.55, 6.03], [8.7, 0.17, 9.7], [7.5, 3.39, 4.29], [7.28, 9.91, 7.18], [4.95, 9.82, 5.91], [5.79, 1.49, 1.63], [9.94, 5.56, 9.56], [1.67, 4.97, 8.23], [1.85, 7.54, 1.94], [4.5, 9.03, 10.67], [6.0, 0.87, 9.58], [2.55, 2.41, 7.79], [4.39, 4.01, 8.29], [3.57, 4.33, 0.99], [7.31, 1.81, 7.35], [8.13, 7.8, 8.73], [2.35, 9.86, 0.94], [6.02, 3.5, 10.48], [5.52, 7.79, 7.67], [10.67, 0.25, 1.02], [10.0, 9.61, 8.02], [2.3, 0.94, 5.29], [3.45, 10.59, 3.13], [3.84, 10.32, 8.24], [0.97, 2.92, 10.52], [5.78, 9.16, 2.33], [0.06, 1.6, 7.29], [7.95, 8.74, 0.38], [7.65, 9.42, 4.18], [3.51, 1.9, 10.57], [9.51, 8.66, 2.52], [1.26, 4.54, 2.26], [3.37, 8.25, 4.0], [0.34, 3.37, 4.78], [8.19, 0.57, 2.31], [7.08, 5.23, 8.51], [6.17, 0.94, 4.07], [4.8, 6.22, 9.66], [0.66, 9.82, 3.46], [9.61, 2.83, 1.92], [9.5, 0.6, 4.85], [1.7, 0.11, 9.48], [5.58, 6.92, 4.62], [2.61, 3.94, 5.76], [9.77, 8.58, 5.42], [1.64, 9.46, 6.64], [10.58, 8.31, 10.31], [4.14, 6.72, 1.61]], "Sn": [[1.77, 0.6, 7.55], [0.98, 6.65, 9.18], [8.83, 6.06, 7.85], [6.88, 5.37, 4.59], [5.75, 0.41, 7.66], [8.31, 7.15, 1.74], [1.7, 1.21, 0.55], [5.89, 2.78, 3.14], [10.36, 4.35, 0.61], [4.31, 0.66, 4.8], [0.51, 8.92, 1.45], [2.13, 3.6, 3.81], [3.83, 8.69, 2.02], [5.29, 5.76, 7.73], [5.33, 5.24, 0.71], [9.0, 1.3, 0.63]]}}, "density": {"method": "The volume that VASP's r²SCAN+rVV10 gave after the learned potential's quench.", "known_error": "It was 4% from the measured density (root mean square) in 45 oxide glasses and dense films.", "g_per_cm3": 6.07}, "thermal_conductivity": {"method": "Calculated by the harmonic theory of Allen and Feldman, in r²SCAN+rVV10 without spin, by our plane-wave PAW DFT code. That relaxed the cell's atoms again at its volume, to 0.003 eV/Å, and found its force constants by perturbation theory, at 500 eV and Γ. They were interpolated to 4×4×4 wavevectors, with the long-ranged forces of the Born charges. A mode's diffusivity sums its couplings to the others by the heat flux, and we gave that sum's delta function a Gaussian's standard deviation of 1.2 meV, which is four spacings of the lower half of the modes. The modes have Bose–Einstein statistics, and the structure is frozen at every temperature. Anharmonicity, the long free paths of sound waves, any electrons' heat and a film's interfaces are left out.", "known_error": "It usually reads low, and it failed its check on films. For about 55 bulk oxide glasses at room temperature, it gave a median 0.8 of the measured value, and 0.65 to 1.1 for eight in ten. About a quarter of those were measured as diffusivities, which we multiplied by our own heat capacities. For 19 oxide and nitride films the median was 0.8 too, but that range was 0.5 to 1.6, and it predicted the changes between one laboratory's films no better than assuming none. In–Zn and In–Ga–Zn oxides read 0.45 to 0.75, and no oxide of Hf or Zr could be checked. Other temperatures are nearly unchecked, and the cold values can be much lower still, as Si₃N₄'s was at 100 K.", "at_300_k_w_per_m_k": 0.744, "along_x_y_and_z_at_300_k_w_per_m_k": [0.73, 0.768, 0.734], "by_temperature_w_per_m_k": {"100 K": 0.41, "150 K": 0.545, "200 K": 0.637, "250 K": 0.7, "300 K": 0.744, "400 K": 0.799, "500 K": 0.829, "600 K": 0.847}}, "dielectric_response": {"method": "Perturbation theory in r²SCAN+rVV10 by our DFT code, on a shifted 2×2×2 mesh, with the ions' part from the harmonic modes at Γ. One soft mode can dominate that part in a cell.", "known_error": "These weren't themselves checked against measurements. In 356 oxide cells both constants were a median 2% above those of a method in VASP, whose static constant erred by about 25% against measured oxides. That one was 1.6 to 1.8 times too high for five of nine films with much La or Zr, and only 0.4 to 0.6 of the four highest measured constants, those of Nb₂O₅, SrTa₂O₆, LaLuO₃ and a bismuth borate.", "electronic_dielectric_constant": 4.04, "static_dielectric_constant": 14.4, "mean_born_charges_e": {"Al": 2.86, "Ge": 3.67, "In": 3.37, "O": -2.03, "Sn": 4.11}}, "run_times": ["r²SCAN+rVV10 relaxation, perturbation theory with a field and Allen–Feldman sums in our DFT code (97 atoms): 586 s on 16 vCPUs (AMD EPYC)."]}